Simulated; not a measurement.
{"formula": "K3TmSc2S6", "space_group": "C2/m", "property": "relaxed structure and formation energy", "method": {"name": "r²SCAN", "program": "our DFT code", "known_error": "On compounds of trivalent lanthanides with 4f in the core in our tests, it missed measured volumes by 1.5% and five formation enthalpies by 0.1 eV per atom on average. Its competing phases and elements may have used any of our builds. Put on one zero, their energies agreed within 0.13 meV per atom in nine of ten, but about one magnetic run in fifty ended in another state."}, "notes": ["A learned potential took the relaxation's first steps, and DFT finished it. No distortion of lower symmetry was looked for, except any that an order of spins or orbitals brings, so the crystal may be unstable against one.", "The hull is built from a list of measured and predicted phases of these elements, in the same method. Most of those were relaxed by a learned potential and then loosely by DFT, which in a few left the potential's cell as it was.", "A label such as K1 counts that element's sites, in the structure's order.", "The formation energy is relative to bcc K, hcp Tm (taken without spin, though weak 5d moments would lower that metal by about 25 meV per atom in r²SCAN with 4f frozen), hcp Sc (ferromagnetic in r²SCAN, unlike the real metal; the moments lower that metal by about 40 meV per Sc atom) and orthorhombic S₈.", "Our list of phases has no other structure of this formula, so none was compared.", "Tm is calculated as trivalent, with its 4f electrons held in the core, so their moment and levels are left out. Its PAW file is pslibrary's, regenerated with an added f projector that was set by agreement with VASP.", "Holding 4f in the core leaves false steps in formation energy from one lanthanide to the next. The energy above the hull mostly cancels these steps. A frozen 4f shell overstates the lanthanides' contraction. In our r²SCAN tests against measured cells, insulators' volumes were typically 2% too large with Pr or Nd and 1 to 2% too small with Dy to Tm, against 0.5% too large with Y, La or Lu. Tm's empty 4f level may really lie below the conduction band, and narrow the gap.", "The gap in r²SCAN is usually too narrow, unless a real 4f level lies inside it."], "structure": {"cell": {"a": 6.716, "b": 11.634, "c": 7.613, "beta": 107.12}, "sites": [["K", "2a", 0, 0, 0], ["K", "4g", 0, 0.3348, 0], ["Tm", "2d", 0, 0.5, 0.5], ["Sc", "4h", 0, 0.1668, 0.5], ["S", "4i", 0.223, 0, 0.695], ["S", "8j", 0.2362, 0.329, 0.6954]], "relaxed_in": "r²SCAN", "before_relaxation": {"source": "a calculated one from the Alexandria database", "space_group": "C2/m", "cell": {"a": 6.746, "b": 11.685, "c": 7.654, "beta": 107.09}, "sites": [["K", "2a", 0, 0, 0], ["K", "4g", 0, 0.3346, 0], ["Tm", "2d", 0, 0.5, 0.5], ["Sc", "4h", 0, 0.1668, 0.5], ["S", "4i", 0.2225, 0, 0.6944], ["S", "8j", 0.2361, 0.3288, 0.6946]]}}, "values": {"formation_energy_eV_per_atom": -2.082, "energy_above_hull_meV_per_atom": 4, "band_gap_eV": 2.3, "gap_is_direct": false, "least_direct_gap_eV": 2.8, "density_g_per_cm3": 3.32, "volume_Å3_per_atom": 23.69, "magnetic_order_without_4f_moments": "none", "dimensions_of_bonding": 3, "is_polar": false, "nearest_neighbours_Å": {"Sc–S": 2.63, "Tm–S": 2.7, "K–S": 3.11}, "neighbours": {"K1": "6 S (2 at 3.11 and 4 at 3.17 Å) [KS₆ octahedron, angles 75 to 105°]", "K2": "6 S (2 at 3.12, 2 at 3.16 and 2 at 3.17 Å) [KS₆ octahedron, angles 75 to 105°]", "Tm": "6 S at 2.70 Å [TmS₆ octahedron, angles 85 to 95°]", "Sc": "6 S at 2.63 Å [ScS₆ octahedron, angles 85 to 94°]", "S1": "2 Sc at 2.63 Å, 1 Tm at 2.70 Å and 3 K (1 at 3.11 and 2 at 3.16 Å)", "S2": "2 Sc at 2.63 Å, 1 Tm at 2.70 Å and 3 K (1 at 3.12 and 2 at 3.17 Å)"}, "shortest_distances_of_other_pairs_Å": {"K–K": 3.84, "Sc–Sc": 3.88, "Tm–Sc": 3.88}, "lowest_mixture_of_other_formulas": [{"formula": "KScS2", "space_group": "R-3m", "share_of_atoms": 0.667, "formation_energy_eV_per_atom": -2.033}, {"formula": "KTmS2", "space_group": "R-3m", "share_of_atoms": 0.333, "formation_energy_eV_per_atom": -2.191}], "energy_above_that_mixture_meV_per_atom": 4}, "notes_on_the_results": {"notes": ["Through its 6 S, Tm shares edges with 6 Sc. Through its 6 S, Sc shares edges with 3 Tm and 3 Sc. That count leaves out K.", "No moments survive from a start with parallel spins.", "The band gap is indirect, from Γ to the zone-boundary point k = (0, 1, 0). The least direct gap lies at a point near k = (0, 0.89, 0). Here k is in the reciprocal axes of the conventional cell."]}, "run_times": {"relaxation_and_ground_state": ["The learned potential PET-OMat, first guess at the structure, which DFT may not use (12 atoms): 8 s on 4 vCPUs (AMD EPYC).", "Our DFT code, r²SCAN single point (12 atoms, 32 k-points, spin-polarised): 23 s on 4 vCPUs (Intel Xeon).", "Our DFT code, r²SCAN single point (12 atoms, 180 k-points): 8 s on 16 vCPUs (Intel Xeon).", "Our DFT code, r²SCAN relaxation (12 atoms, 32 k-points, 5 steps): 17 s on 4 vCPUs (Intel Xeon).", "Our DFT code, r²SCAN single point with band energies (12 atoms, 40 k-points, bands at 76 k-points): 8 s on 16 vCPUs (Intel Xeon).", "Our DFT code, r²SCAN single point with band energies, 2 runs (12 atoms, 40 k-points): 15 s (bands at 18 k-points) and 17 s (bands at 27 k-points) on 4 vCPUs (Intel Xeon).", "Together these used 9.6 vCPU-minutes."]}}